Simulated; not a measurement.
{"property": "adsorption energy", "adsorbate": "Ga(NMe2)3", "adsorbate_name": "tris(dimethylamido)gallium", "adsorbate_formula": "C6H18GaN3", "surface": "bare Cu(111)", "series": ["Adsorption of compounds of Ga on bare Cu(111), changing the ligands", "Adsorption of the compounds M(NMe2)3 on bare Cu(111), changing the central atom M", "Adsorption of Ga(NMe2)3 on the metals, nitrides and oxides that meet in selective deposition, changing the surface"], "definition": "The energy of the slab with one adsorbate, less those of the relaxed clean slab and the free adsorbate, so that a negative one means binding. It has no zero-point, thermal or spin–orbit term.", "method": "Plane-wave PAW DFT, with a dipole correction and Gaussian smearing of 0.2 eV, extrapolated to none. r²SCAN+rVV10 relaxed the slabs at a cutoff of 570 eV with a shifted 2×2 mesh, and their energies are single points with a shifted 3×3 mesh. rev-vdW-DF2 and vdW-DF2 each relaxed the lowest structure and its references again, with no search of its own (so a looser form may be lower in it) and with the slab scaled to its own lattice, at 510 eV (570 for vdW-DF2). The free adsorbate is in a box, at Γ with 0.01 eV of smearing, relaxed from a conformer that the learned potential OrbMol chose. The DFT code's cutoffs are the middle of a smooth edge, and its single points have its search for lower electronic states. The slab's runs have no spin.", "slab": "The slab was cut from the bulk crystal, with 4 atomic layers. The lowest 2 are held at the bulk's places. Its pattern was then repeated in a wider cell. Its cell has 108 Cu, and one adsorbate on one side, which is 0.67 per nm².", "search": "The learned potential PET-MAD with D3 and another learned potential proposed poses from 240 starts and 48 further moves. DFT took a few steps in 10 trials, and went on to relax 3. The search was for the whole molecule, and didn't look for its reactions, whose products may lie much lower. Starts were put in contact, so a barrier may lie between the gas and a structure here.", "known_errors": "Against 16 measured energies of NH₃ and small organic molecules on Cu, Ag, Au and Pt, r²SCAN+rVV10 failed our check. It missed them by 0.22 eV on average (31% of their mean), always binding too strongly, and changes between like cases by 0.22 eV (42%). The other methods' errors in the energies were 11% in rev-vdW-DF2, 34% in vdW-DF2 and 55% in RPBE (4 cases). None of those adsorbates had Ga. Against the RPA on its own structures, on Cu, Ru, Mo and TiN, r²SCAN+rVV10 bound molecules more strongly by 0.42 eV on average (44%, in 38 cases), and atoms and radicals by 0.45 eV (12%, in 17). rev-vdW-DF2 did so by 21% and 13%. In 70 random cases, two searches that were at least as thorough as this one differed by over 0.05 eV in five (by up to 1.2 eV, or about 50%), and in a sixth only one of them found a minimum with the molecule whole. So a lower structure is missed in a few per cent or more. In 25 cases, 1.3 to 2 times the area moved the energy by 0.02 eV on average (1%), and 0.19 at most. On ten metallic faces two more held layers moved CO's and O's energies by 0.06 eV on average (2%), and by 0.13 at most.", "notes": ["The energies count from a single molecule, but its vapour can be largely dimers or larger clusters, from which it would bind less strongly."], "adsorption_energy_eV": {"r²SCAN+rVV10": -2.27, "rev-vdW-DF2": -1.79, "vdW-DF2": -1.1}, "agreement": "The 3 functionals agree on the sign. They span 1.17 eV, or 52% of r²SCAN+rVV10's value.", "log10_of_the_desorption_rate_per_s": {"about": "Only an estimate, which takes the binding energy for the barrier. Its prefactor of 1e16 per second is assumed, and could be off by two or three powers of ten. Each 0.1 eV of error in the energy is about another, and r²SCAN+rVV10 mostly binds too strongly, so the true rate is probably higher, and may lie outside the range. A reaction may come first.", "150 °C": {"r²SCAN+rVV10": -11, "range_over_the_functionals": [-11, 3]}, "300 °C": {"r²SCAN+rVV10": -4, "range_over_the_functionals": [-4, 6]}}, "in_r²SCAN+rVV10": {"geometry": {"about": "A bond here is a distance within 0.4 Å of the sum of two covalent radii, or 0.3 Å with H.", "binding": "Its Ga is bonded to 2 Cu of the surface; 2 of its N are each bonded to 1 Cu of the surface.", "bonds_to_the_surface": {"adsorbate Ga (which had bonds to 3 N) to surface Cu": {"ang": [2.48, 2.67], "bond_index_ICOBI": [0.37, 0.12]}, "adsorbate N (which had bonds to 2 C and 1 Ga) to surface Cu": {"ang": [2.07, 2.12], "bond_index_ICOBI": [0.2, 0.19]}}, "height_of_its_lowest_Ga_over_the_outermost_Cu_ang": 2.25, "its_most_changed_bonds_free_and_adsorbed_ang": {"Ga–N": [[1.815, 1.976], [1.815, 1.962], [1.815, 1.878]], "C–N": [[1.443, 1.468], [1.443, 1.466], [1.443, 1.465], [1.443, 1.464]]}, "largest_move_in_the_slab_but_for_H_ang": {"Cu": 0.22}, "shortest_distance_to_its_periodic_images_ang": 6.58}, "parts_of_the_energy_eV": {"straining_the_slab": 0.24, "straining_the_adsorbate": 1.57, "joining_the_two_in_those_shapes": -4.08}, "rVV10's_term_within_the_whole_eV": -0.95, "bader_charges_e": {"net_on_the_adsorbate's_atoms": -0.13, "at_its_closest_bonds_before_and_after": {"adsorbate N (which had bonds to 2 C and 1 Ga)": [-1.27, -1.18], "adsorbate Ga (which had bonds to 3 N)": [1.65, 1.39], "surface Cu": [-0.03, -0.17]}}, "dipole_of_the_free_adsorbate_debye": 0.01, "work_function_clean_and_covered_eV": [4.94, 4.07], "d_band_centre_of_the_clean_site_from_the_fermi_level_eV": {"Cu": -2.6}, "other_relaxed_structures": [{"binding": "Its Ga is bonded to 1 Cu of the surface; 2 of its N are each bonded to 1 Cu of the surface.", "closest_bonds": ["adsorbate Ga (which had bonds to 3 N) to surface Cu, 2.35 Å", "adsorbate N (which had bonds to 2 C and 1 Ga) to surface Cu, 2.07 Å"], "energy_from_the_same_zero_eV": -2.17}, {"binding": "Its Ga is bonded to 3 Cu of the surface, in a hollow with no atom of the next layer beneath it.", "closest_bonds": ["adsorbate Ga (which had bonds to 3 N) to surface Cu, 2.75 Å", "adsorbate Ga (which had bonds to 3 N) to surface Cu, 2.75 Å"], "energy_from_the_same_zero_eV": -1.75}], "structure": {"about": "In Å, from the slab's nearest atom, with z along the outward normal.", "cell_ang": [[13.081, 0.0, 0.0], [-6.541, 11.329, 0.0], [0.0, 0.0, 30.0]], "adsorbate": ["Ga 1.75 0.30 2.05", "C -0.74 1.48 2.57", "N -0.22 0.21 2.05", "C -0.94 -0.87 2.74", "H -0.58 1.55 3.65", "H -0.23 2.33 2.10", "H -1.81 1.58 2.36", "H -0.72 -1.84 2.31", "H -2.02 -0.71 2.64", "H -0.70 -0.89 3.82", "C 2.52 2.88 3.11", "N 2.31 1.48 3.39", "C 3.23 1.02 4.41", "H 3.52 3.10 2.70", "H 2.40 3.47 4.03", "H 1.79 3.25 2.38", "H 3.12 1.64 5.31", "H 3.01 -0.01 4.70", "H 4.29 1.08 4.11", "C 3.97 -1.47 2.52", "N 2.56 -1.49 2.11", "C 1.93 -2.65 2.74", "H 4.47 -0.56 2.18", "H 4.51 -2.34 2.09", "H 4.06 -1.54 3.61", "H 0.92 -2.81 2.36", "H 1.88 -2.54 3.83", "H 2.50 -3.56 2.51"], "nearest_atoms_of_the_slab": ["Cu 0.00 0.00 0.00", "Cu 2.30 -1.34 0.01", "Cu 4.47 -2.59 -0.25", "Cu 0.08 2.53 -0.24", "Cu 4.46 0.00 -0.23", "Cu 2.27 1.24 -0.19", "Cu -2.16 1.24 -0.24", "Cu 2.26 3.75 -0.21", "Cu 0.05 -2.58 -0.24", "Cu 2.26 -3.85 -0.23", "Cu -2.14 -1.31 -0.23", "Cu 4.44 2.50 -0.20", "Cu 6.62 -1.29 -0.22", "Cu -2.11 3.75 -0.22", "Cu 6.63 -3.82 -0.21", "Cu -2.11 -3.82 -0.21", "Cu 0.07 -5.08 -0.21", "Cu 0.07 5.01 -0.20", "Cu 4.44 -5.08 -0.21", "Cu 4.44 5.00 -0.20", "Cu 6.62 1.23 -0.20", "Cu -4.30 2.49 -0.20", "Cu -4.30 -0.04 -0.20", "Cu 2.25 -6.33 -0.20"]}}, "as_the_other_functionals_relaxed_it": {"rev-vdW-DF2": {"lattice_longer_by_percent": 1.3, "binding": "Its Ga is bonded to 1 Cu of the surface; 2 of its N are each bonded to 1 Cu of the surface.", "bond_from_its_Ga_to_Cu_ang": 2.52}, "vdW-DF2": {"lattice_longer_by_percent": 5.4, "binding": "Its Ga is bonded to 1 Cu of the surface; 2 of its N are each bonded to 1 Cu of the surface.", "bond_from_its_Ga_to_Cu_ang": 2.61}}, "orbital_levels_from_the_vacuum_eV": {"about": "An empty level within 1.2 eV of the vacuum is left out.", "r²SCAN+rVV10": {"free_adsorbate": {"highest_filled": -4.7}}}, "runs_below": "They are those on the slab with its adsorbate, and any that ran out of memory. The references' had like inputs, and are left out with their warnings. The first steps were stopped after six on purpose, which the DFT code can call a failure.", "run_times": ["run in the DFT code that needed more memory, 2 runs: 46 to 194 s each on 8 vCPUs (AMD EPYC, Intel Xeon).", "relaxations with a learned potential, and not DFT (136 atoms): 29 s on one shared H100.", "search for poses with the learned potential PET-MAD-S 1.6.0 and D3 (136 atoms): 1,859 s on 16 vCPUs (AMD EPYC).", "r²SCAN+rVV10 first steps from several poses in the DFT code, 3 runs (136 atoms): 1,044 to 3,459 s each on 8 vCPUs (AMD EPYC, Intel Xeon).", "r²SCAN+rVV10 relaxation, 3 runs (136 atoms): 280 to 1,105 s each on 8 vCPUs (AMD EPYC).", "r²SCAN+rVV10 single point, 3 runs (136 atoms): 593 to 1,264 s each on 16 vCPUs (AMD EPYC).", "rev-vdW-DF2 relaxation (136 atoms): 997 s on 8 vCPUs (AMD EPYC).", "rev-vdW-DF2 single point (136 atoms): 197 s on 16 vCPUs (AMD EPYC).", "vdW-DF2 relaxation (136 atoms): 1,555 s on 16 vCPUs (Intel Xeon).", "vdW-DF2 single point (136 atoms): 91 s on 32 vCPUs (AMD EPYC)."]}